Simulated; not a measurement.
{"compound": "CrO2F2", "formula": "CrF2O2", "g_per_mol": 122.0, "ligands_with_charges_guessed_from_their_bond_lengths": {"O": "[O-2]", "F": "[F-]"}, "crystal": "The start is a measured structure (Supeł et al., 2007, doi:10.1021/ic070333y; COD 4339750). As it's used here, it's in P2_1/c and is made of endless layers, with 4 CrF2O2 in a primitive cell. But rev-vdW-DF2 doesn't keep that structure: its bridges parted as it relaxed, and every value below is of the resulting crystal of separate molecules, and not of the measured one.", "method": "Plane-wave PAW DFT in VASP 6.6.1, at 520 eV, without spin–orbit coupling. rev-vdW-DF2 relaxed the crystal, with its cell and in its starting symmetry unless a mode at Γ proved clearly unstable, and the free molecule. r²SCAN-D4, r²SCAN+rVV10 and, in all but the dearest crystals, PBE0-D4 are single points on those structures. The compound is taken to stay this crystal and to evaporate whole: melting, other crystal forms, the loss of a ligand and decomposition weren't calculated, so a value doesn't show that it can be sublimed. Each molecule is in a cube that keeps it over 9 Å from its images, with a dipole correction. The crystal's k-mesh is 3×2×2 for its energies, in a primitive cell of 5.1×7.7×8.0 Å. PBE0's exact exchange is cut off at 7 Å in both phases. No other size of molecule was tried in the vapour. Every method shares rev-vdW-DF2's harmonic vibrations. The crystal has no thermal expansion or disorder, which overstates the entropy of sublimation and the pressure. The gas is ideal, with one conformer and any mirror image. Above its melting point the real pressure is the liquid's, which is lower. The vibrations come from finite differences, of 0.015 Å in the gas and 0.015 Å in the crystal, in a cell of 160 atoms at one k-point, with Phonopy and no dipole–dipole correction. Imaginary modes count as real, and none as under 8 cm⁻¹. The crystal was relaxed in 6 runs, each on fresh plane waves, and the last strained its cell by 1.4% at most.", "known_errors": ["In a check against measurements, rev-vdW-DF2 met our marks for enthalpies and temperatures, but missed our mark for changes between like compounds. They're mostly halides, carbonyls, cyclopentadienyls and β-diketonates, with no amide or alkoxide. Some vibrations, single points and gases' shapes were redone after its first scores.", "On 69 measured crystals the enthalpy's mean error was 13% in rev-vdW-DF2, 13% in r²SCAN-D4, 19% in r²SCAN+rVV10 and 11% in PBE0-D4, with biases of +8%, +3%, +17% and +3%. Part of that is the measurements', as two of one compound differ by 13% on average, in the 39 that have several. In rev-vdW-DF2 the change between 92 like pairs was off by 14 kJ/mol (81% of its mean size), with the right sign in 40 of the 53 changes of 10 kJ/mol or more.", "On 29, the kelvins at which a measured pressure is reached were off by 8%, 12%, 8% and 12%, in that order of methods, and the pressures by a mean 1.0, 1.6, 1.0 and 1.7 powers of ten. For the 16 metal-organics, hypothetical packings included, log10 of the calculated pressure over the measured one averaged +1.2, +1.9, +0.1 and +2.4, and 9 M(acac)3's entropies of sublimation were 12 to 20% too high, which r²SCAN+rVV10's high enthalpies offset.", "Hypothetical packings were off by 24% in 25 enthalpies and 15% in 6 temperatures, in rev-vdW-DF2. The worst temperature, ZrBr4's, was off by -44%.", "A second DFT program, our DFT code, repeated 44 early crystals' static energies on the same structures. It differed by a mean 1.5% in r²SCAN+rVV10, but was always lower in rev-vdW-DF2: by 4 to 7% for compounds with carbon, and by up to 18% for halides.", "In small crystals, 680 eV (six tested) or finer grids (five) moved the static energies by 0.6% at most. Another 3 Å on the least vacuum and the mesh's least repeat (eleven) moved them by up to 0.3%, or 2% in SbI3. A larger cell for the vibrations moved six crystals' entropies by up to 1.6%, and their lowest optical modes by up to 7%, but in 39 whose first cell had forces of over 0.04 eV/Å it moved the entropy by up to 6%, and in 17 of those a low mode by 10 to 58%. ", "For a random 30 early molecules of over 35 atoms, a longer search of the gas's shapes, from another seed, gained at most 0.6 kJ/mol (0.3% of the static energy). "], "spin": {"net_unpaired_electrons": "0", "about": "No other spin of the crystal's own molecule was calculated."}, "sublimation": [{"change": "CrO2F2, crystal → CrO2F2, gas", "static_energy_kJ_per_mol": {"rev-vdW-DF2": 31.4, "r²SCAN-D4": 43.1, "r²SCAN+rVV10": 45.3, "PBE0-D4": 43.5, "range": "13.9 kJ/mol, 34% of their mean size"}, "enthalpy_at_298_K_kJ_per_mol": {"rev-vdW-DF2": 26.5, "r²SCAN-D4": 38.2, "r²SCAN+rVV10": 40.4, "PBE0-D4": 38.6, "range": "13.9 kJ/mol, 39% of their mean size"}, "entropy_at_298_K_and_1_bar_J_per_mol_K": 158, "zero_point_change_kJ_per_mol": -2.0}, {"change": "2 CrO2F2, crystal → Cr2F4O4 (the dimer), gas", "static_energy_kJ_per_mol": {"rev-vdW-DF2": 103.6, "r²SCAN-D4": 112.8, "r²SCAN+rVV10": 112.4, "PBE0-D4": 128.7, "range": "25.1 kJ/mol, 22% of their mean size"}, "enthalpy_at_298_K_kJ_per_mol": {"rev-vdW-DF2": 97.7, "r²SCAN-D4": 107.0, "r²SCAN+rVV10": 106.6, "PBE0-D4": 122.9, "range": "25.2 kJ/mol, 23% of their mean size"}, "entropy_at_298_K_and_1_bar_J_per_mol_K": 159, "zero_point_change_kJ_per_mol": -0.9}], "vapour_pressure_over_the_crystal": {"°C": [-200, -150, -100, 25], "log10_Pa": {"rev-vdW-DF2": [-7.0, 1.6, 5.1, 8.6], "r²SCAN-D4": [-15.4, -3.4, 1.6, 6.6], "r²SCAN+rVV10": [-17.0, -4.4, 0.9, 6.2], "PBE0-D4": [-15.7, -3.6, 1.4, 6.5], "range": [10.0, 6.0, 4.2, 2.4]}, "K_at_which_it_is_133_Pa_(1_Torr)": {"rev-vdW-DF2": 129, "r²SCAN-D4": 181, "r²SCAN+rVV10": 192, "PBE0-D4": 183, "range": "63 K, 37% of their mean size"}, "share_of_the_molecules_there": {"CrO2F2": {"rev-vdW-DF2": 1.0, "r²SCAN-D4": 1.0, "r²SCAN+rVV10": 1.0, "PBE0-D4": 1.0}, "Cr2F4O4 (the dimer)": {"rev-vdW-DF2": 1.4e-29, "r²SCAN-D4": 1.8e-20, "r²SCAN+rVV10": 1.1e-18, "PBE0-D4": 1.2e-24}}}, "parts_of_the_first_static_energy_kJ_per_mol": {"the_D4_term_of_r²SCAN-D4": 21.0, "the_D4_term_of_PBE0-D4": 43.6}, "in_rev-vdW-DF2": {"crystal": {"density_g_per_cm3": 2.602, "lowest_optical_modes_at_Γ_cm-1": "41 42 44 45 47 53 56 60 61 61 66 68", "space_group": "P2_1/c", "hall_symbol": "-P 2ybc", "cell_Å_and_degrees": [7.716, 5.101, 8.025, 90.0, 99.557, 90.0], "fractional_sites": "Cr 0.7452 0.5683 0.3660; F 0.5746 0.5766 0.1978; F 0.6854 0.4150 0.5391; O 0.9064 0.4210 0.3126; O 0.8040 0.8568 0.4162"}, "gas": {"CrO2F2": {"search": "The learned potential OrbMol-v2 relaxed 24 shaken starts, with its groups turned and its ligands swung about the metal. DFT relaxed the shape that it has in the crystal's start, and the potential's lowest. They ended within 0.3 kJ/mol.", "net_unpaired_electrons": 0, "ligand_atoms_at_bonding_distance": "Cr has 2 F and 2 O", "dipole_D": 0.2, "symmetry_within_0.3_Å": {"symmetry_number": 2}, "lowest_modes_cm-1": "217 275 290 314 403 729 790 1062 1081", "structure_Å": "Cr -0.063 0.008 -0.009; F 0.901 -1.173 -0.803; F 0.904 0.957 1.049; O -0.742 0.938 -1.078; O -1.197 -0.706 0.814"}, "Cr2F4O4 (the dimer)": {"search": "The learned potential OrbMol-v2 relaxed 40 shaken starts, with its groups turned and its ligands swung about the metal. DFT relaxed the shape that it has in the crystal's start, and the potential's lowest. One of the two failed, or didn't stay whole.", "net_unpaired_electrons": 0, "ligand_atoms_at_bonding_distance": "Cr has 3 F and 2 O (×2)", "dipole_D": 0.0, "symmetry_within_0.3_Å": {"symmetry_number": 2}, "lowest_modes_cm-1": "32 54 87 88 171 206 230 297 312 313 329 339", "structure_Å": "Cr -0.730 -0.980 -1.049; Cr 0.730 0.980 1.049; F 0.205 -2.140 -1.925; F -0.205 2.140 1.925; F -0.970 0.508 0.269; F 0.970 -0.508 -0.269; O -1.434 -0.140 -2.174; O -1.814 -1.848 -0.316; O 1.434 0.140 2.174; O 1.814 1.848 0.316"}}}, "doubts": ["Some of these results are doubtful; see the notes after them."], "notes_on_the_results": {"doubts": ["The relaxed volume is unusually far from the measured one.", "In the relaxed crystal Cr–F is over 4% from the measured length, so the spin, the functional or the measured structure may be wrong."]}, "run_times": ["rev-vdW-DF2 relaxation of a crystal and its cell in VASP, 6 runs (20 atoms): 209 to 789 s each on 16 vCPUs (AMD EPYC, Intel Xeon).", "rev-vdW-DF2 force constants of a crystal by finite differences in VASP, 2 runs (160 atoms): 10,316 to 15,032 s each on 16 vCPUs (AMD EPYC, Intel Xeon).", "phonons and free energies from the force constants, in Phonopy (20 atoms): 2 s on 4 vCPUs (Intel Xeon).", "single points on a crystal, up to r²SCAN+rVV10, in VASP (20 atoms): 177 s on 16 vCPUs (AMD EPYC).", "single points on a crystal, up to PBE0, in VASP (20 atoms): 1,646 s on 16 vCPUs (AMD EPYC).", "a search of a molecule's shapes, with the learned potential OrbMol-v2, 2 runs (5 to 10 atoms): 15 to 33 s each on 8 vCPUs (AMD EPYC).", "rev-vdW-DF2 relaxation of a molecule in VASP, 4 runs (5 to 10 atoms): 270 to 1,755 s each on 16 vCPUs (AMD EPYC).", "rev-vdW-DF2 force constants of a molecule by finite differences in VASP, 2 runs (5 to 10 atoms): 648 to 806 s each on 16 vCPUs (AMD EPYC, Intel Xeon).", "single points on a molecule, up to r²SCAN+rVV10, in VASP, 2 runs (5 to 10 atoms): 184 to 418 s each on 16 vCPUs (AMD EPYC, Intel Xeon).", "single points on a molecule, up to PBE0, in VASP, 2 runs (5 to 10 atoms): 93 to 225 s each on 16 vCPUs (AMD EPYC, Intel Xeon)."]}